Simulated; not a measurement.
{"formula": "NbSiAs", "space_group": "P4/nmm", "property": "Bader charges", "method": {"name": "r²SCAN, with Bader's analysis of the density", "program": "our DFT code", "known_error": "In our tests on over 100 crystals, our DFT code's and VASP's mean charges of an element differed by 0.01 e in the median, and by about 0.3 e at most, in perchlorates, where our DFT code's match a calculation with all the electrons."}, "notes": ["A Bader charge is not an oxidation state: in a salt it's usually smaller, and in an alloy it also counts how the atoms share the space.", "Our own script averages the atoms' charges, and gives any maximum of the density on a bond between two like atoms of a non-metal or metalloid to those atoms.", "Electrons between the atoms, as in an electride, count as an atom's unless the density has a maximum there."], "structure": {"origin_choice": 2, "cell": {"a": 3.504, "c": 7.916}, "sites": [["Nb", "2c", 0.25, 0.25, 0.2544], ["Si", "2a", 0.75, 0.25, 0], ["As", "2c", 0.25, 0.25, 0.6131]], "relaxed_in": "r²SCAN", "starting_structure": "a measured one from the Crystallography Open Database"}, "values": {"mean_charges_e": {"Nb": 1.16, "Si": -0.4, "As": -0.77}, "mean_basin_volumes_Å3": {"Nb": 13.6, "Si": 15.3, "As": 19.7}}, "ground_state": {"method": "r²SCAN", "program": "our DFT code", "energy_above_hull_meV_per_atom": 0, "magnetic_order": "none"}, "run_times": {"this_property": ["Our DFT code, r²SCAN single point with Bader charges (6 atoms, 968 k-points): 8 s on 4 vCPUs (AMD EPYC)."]}}